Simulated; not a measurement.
{"formula": "Ag7NbS6", "space_group": "P1", "property": "spin–orbit splittings at the band edges", "method": {"name": "r²SCAN with spin–orbit coupling", "program": "dft", "known_error": "In our tests on 11 semiconductors with no atom heavier than tellurium, r²SCAN's split-off energies were typically 5% under the measured ones (in Carrier and Wei, arXiv:cond-mat/0403409), while its gaps are usually too narrow, and its spin splittings have had only one test against measurement (Sakano et al., arXiv:1205.3005)."}, "notes": ["The bands, and so the gap, were made self-consistent with spin–orbit coupling, with no atom moved.", "Coordinates of k are in the reciprocal axes of the conventional cell.", "The remaining notes are on the crystal's structure and ground state.", "r²SCAN puts Cu's and Ag's filled d levels too high, so such a compound's gap is typically 0.6 to 1.1 eV too narrow, and can close."], "caution": "The crystal's structure or ground state is in some doubt; see the notes after the results.", "values": {"r²SCAN_gap_without_the_coupling_eV": 1.15, "r²SCAN_gap_with_the_coupling_eV": 1.12, "valence_top_at": "near k = (−0.4, 0.29, 0.44)", "conduction_bottom_at": "Γ", "valence_spin_splitting_meV": 54, "conduction_spin_splitting_meV": 0, "conduction_spin_splitting_coefficient_α_eV_Å": "under 0.05"}, "structure": {"cell": {"a": 7.506, "b": 7.463, "c": 7.689, "alpha": 92.14, "beta": 120.69, "gamma": 119.15}, "sites": [["Ag", "1a", 0, 0, 0], ["Ag", "1a", 0.0956, 0.7987, 0.3545], ["Ag", "1a", 0.3599, 0.872, 0.1706], ["Ag", "1a", 0.4485, 0.008, 0.8245], ["Ag", "1a", 0.5487, 0.3218, 0.4184], ["Ag", "1a", 1.0346, 0.0514, 0.6102], ["Ag", "1a", 1.0335, 0.4247, 0.7789], ["Nb", "1a", 1.0338, 0.3033, 0.3115], ["S", "1a", 0.3241, 0.4557, 0.6839], ["S", "1a", 0.271, 0.4346, 0.1799], ["S", "1a", 0.5843, 0.0396, 0.5766], ["S", "1a", 0.749, 0.3916, 0.1817], ["S", "1a", 0.7698, 0.9152, 0.1782], ["S", "1a", 1.023, 0.7718, 0.7783]], "relaxed_in": "r²SCAN", "starting_structure": "a calculated one from the Materials Project"}, "ground_state": {"method": "r²SCAN", "program": "dft", "energy_above_hull_meV_per_atom": 33, "magnetic_order": "none"}, "notes_on_the_results": {"notes": ["Without the coupling, neither edge is a threefold level that lies clear of the other bands, so no split-off energy is given.", "Spins at the valence edge: the band's two branches lie 54 meV apart. The edge lies 0.189 Å⁻¹ from the zone-boundary point k = (−0.5, 0.5, 0.5), where time reversal makes them meet, and 111 meV higher than the band there. That is more than the splitting, so the edge has been moved by something else, and no linear coefficient describes it. Close to that point the band's branches part by 2αk, with α of 0.63 eV Å roughly along [0 3 1] and 0.07 across it, which doesn't count as the edge's.", "Spins at the conduction edge: the band's two branches lie within 1 meV of each other. Near Γ they have no splitting that is linear in k, or one with a coefficient under 0.05 eV Å. The fit gives about 0.036, which is too small to be resolved here.", "The remaining notes are on the crystal's structure and ground state.", "The crystal's relaxation moved far from the starting structure."]}, "run_times": {"this_property": ["r²SCAN+SOC single point with band energies (14 atoms, 36 k-points, with a search for the band edges over many further k-points): 1.8 min on 16 vCPUs (Intel Xeon)."]}}